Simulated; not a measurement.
{"material": "Fm-3m Al(111) on Cmcm SrSn(010)", "family": "joints between two conductors", "design": {"substrate": "SrSn", "film": "Al", "fit": 1}, "method": "One abrupt interface between two stoichiometric slabs in vacuum, at 0 K, with the film strained to the substrate. Indices are on the axes of each space group's standard setting. Each crystal was relaxed beforehand in r²SCAN+rVV10 in VASP. The learned potential PET-MAD ranked its faces and endings, and with D3 chose the arrangement, and but for magnetic metals and some other magnets set the film's thinning and inner displacements and each slab's far face, which DFT holds as they are. r²SCAN+rVV10 in our DFT code (PAW, 480 eV, dipole correction) relaxed up to 6 Å on each side of the interface, and the same atoms of each slab alone, for up to three pairs of endings. The values are those of the pair with the highest work of separation less the cost of its two cuts, which is the potential's less what the bare slabs gain in DFT.", "check_against_measurements": {"summary": "The works were compared with published values for 30 pairs. The 6 pairs of solid elements, whose values rest on estimated surface energies, were 0.27 J/m² off (root mean square), but the 24 of a metal on a carbide, nitride or boride, mostly measured as liquid drops and then raised by 28% (the median by which the solid metals' calculated surface energies exceed their liquids' measured surface tensions), were 1.3 J/m² too high on average, and their differences hardly beat predicting none (1.15 against 1.26 J/m²). The work functions of 41 faces, nearly all of elements, were 0.31 eV off, and 0.11 eV too low on average. Works between other compounds, and the distance, are unchecked. About a fifth of the library was added after this comparison: most of its magnets, ordered alloys and semimetals, every crystal of over 24 atoms, and those with Pr, Nd or a noble gas.", "properties": {"work of separation": {"bar": "missed, with an error in a change of 1.18 J/m², against a bar of 0.45 and 1.44 for predicting no change", "least_change_taken_as_resolved": "1.45 J/m²"}, "contact potential": {"bar": "missed, with an error in a change of 0.41 eV, against a bar of 0.30 and 0.82 for predicting no change", "least_change_taken_as_resolved": "0.45 eV"}}}, "warnings": ["Nothing tests how far the two crystals would react in time, or whether this interface could be grown. Other faces, endings or oxygen contents can give very different values."], "substrate": {"formula": "SrSn", "space_group": "Cmcm", "lattice_lengths_A": [5.071, 12.067, 4.5], "face": "(010)", "cells_in_the_ending": 1, "outer_planes_before_relaxing": "Sr, Sn at 0.7 Å, Sn at 2.6 Å", "on_the_relaxed_bare_face": "each element's outermost atom lies at a depth of 0.0 Å for Sr and 0.5 Å for Sn", "bare_work_function_eV": 2.13}, "film": {"formula": "Al", "space_group": "Fm-3m", "lattice_lengths_A": [3.978, 3.978, 3.978], "face": "(111)", "cells_in_the_ending": 1, "outer_planes_before_relaxing": "Al, Al at 2.3 Å", "note": "The lattice lengths are the unstrained crystal's, and the bare levels the strained film's.", "bare_work_function_eV": 4.15}, "fit": "13 cells of Al(111) on 4 of SrSn(010), with [13-4] along [100], in 91.3 Å² and 110 atoms; the film is strained by +2.5% and +0.0% in the plane and −0.8% along its normal", "values": {"work_of_separation_J_per_m2": 1.0, "shortest_distance_across_A": 3.08, "contact_potential_eV": 2.03}, "standard_errors": {}, "definitions": {"work_of_separation_J_per_m2": "The energy to part the interface into two relaxed slabs, with the film still strained.", "shortest_distance_across_A": "The shortest distance between an atom of the substrate and one of the film.", "contact_potential_eV": "The film's work function less the substrate's, on the bare faces that join."}, "search": ["the learned potential PET-MAD, with D3's dispersion, relaxed 32 placings, and has a work of separation of 1.04 J/m² for this one", "SrSn ends, before relaxing and in one cell of its face, in Sr, Sn at 0.7 Å, Sn at 2.6 Å"], "other_endings": [], "bonding": "shortest distance across 3.08 Å (Al–Sn, the film's atom first); contacts within 1.17 times their covalent radii and 0.7 Å of both atoms' shortest: Al–Sr 14.2 per nm² at 3.12–3.70 Å", "structure": {"cell_A": [[0.0, 10.142, 0.0], [-8.999, -5.071, 0.0], [0.0, 0.0, 38.4]], "symbols": "Sr Sn Sn Sr Sr Sn Sn Sr Sr Sn Sn Sr Sr Sn Sn Sr Sr Sn Sn Sr Sr Sn Sn Sr Sr Sn Sn Sr Sr Sn Sn Sr Al Al Al Al Al Al Al Al Al Al Al Al Al Al Al Al Al Al Al Al Al Al Al Al Al Al Al Al Al Al Al Al Al Al Al Al Al Al Al Al Al Al Al Al Al Al Al Al Al Al Al Al Al Al Al Al Al Al Al Al Al Al Al Al Al Al Al Al Al Al Al Al Al Al Al Al Al Al", "substrate_atoms": 32, "positions_from_the_learned_potential_A": [[-3.37, 2.54, 7.56], [-1.13, 5.07, 8.07], [-3.37, 0.0, 10.02], [-1.13, 2.54, 10.73], [-3.38, -0.0, 13.45], [-1.09, 2.54, 14.12], [-3.34, 2.54, 15.99], [-1.15, 5.05, 16.67], [-3.37, 7.61, 7.56], [-1.13, 0.0, 8.07], [-3.37, 5.07, 10.02], [-1.13, 7.61, 10.73], [-3.38, 5.08, 13.47], [-1.09, 7.61, 14.17], [-3.42, 7.6, 16.03], [-1.15, -0.01, 16.62], [-7.87, -2.53, 7.56], [-5.62, 0.0, 8.07], [-7.87, 5.07, 10.02], [-5.63, -2.53, 10.73], [-7.87, 5.09, 13.47], [-5.65, -2.53, 14.12], [-7.85, -2.57, 16.15], [-5.62, 0.01, 16.63], [-7.87, 2.54, 7.56], [-5.62, 5.07, 8.07], [-7.87, 0.0, 10.02], [-5.63, 2.54, 10.73], [-7.88, -0.0, 13.46], [-5.68, 2.54, 14.17], [-7.89, 2.52, 16.24], [-5.58, 5.05, 16.67], [-6.06, 1.54, 30.84], [-4.44, 1.92, 28.54], [-5.61, 3.09, 26.27], [-6.07, 1.52, 23.99], [-4.45, 1.93, 21.73], [-5.56, 2.98, 19.42], [-8.13, -0.41, 30.84], [-6.52, -0.03, 28.54], [-7.68, 1.13, 26.27], [-8.15, -0.43, 23.99], [-6.6, -0.04, 21.71], [-7.74, 1.06, 19.26], [-5.36, -1.19, 30.84], [-3.75, -0.81, 28.54], [-4.92, 0.35, 26.27], [-5.38, -1.21, 23.99], [-3.76, -0.85, 21.79], [-4.91, 0.26, 19.65], [-1.21, 2.71, 30.84], [-8.59, -1.98, 28.54], [-0.76, 4.26, 26.27], [-1.22, 2.7, 23.99], [-8.57, -2.04, 21.73], [-0.8, 4.15, 19.64], [-7.44, -3.14, 30.84], [-5.82, -2.76, 28.54], [-6.99, -1.6, 26.27], [-7.45, -3.16, 23.99], [-5.81, -2.71, 21.71], [-7.05, -1.66, 19.21], [-4.67, 6.22, 30.84], [-3.06, 6.6, 28.54], [-4.22, -2.38, 26.27], [-4.68, 6.21, 23.99], [-3.1, 6.61, 21.67], [-4.21, 7.7, 18.95], [-3.29, 0.76, 30.84], [-1.67, 1.14, 28.54], [-2.84, 2.31, 26.27], [-3.3, 0.74, 23.99], [-1.71, 1.17, 21.71], [-2.87, 2.24, 18.91], [-0.52, -0.02, 30.84], [-7.9, 5.43, 28.54], [-0.07, 1.52, 26.27], [-0.53, -0.04, 23.99], [-7.95, 5.37, 21.73], [-0.1, 1.45, 19.44], [-6.75, 4.27, 30.84], [-5.13, 4.65, 28.54], [-6.3, 5.82, 26.27], [-6.76, 4.26, 23.99], [-5.14, 4.63, 21.74], [-6.3, 5.84, 19.62], [-3.98, 3.49, 30.84], [-2.36, 3.87, 28.54], [-3.53, 5.04, 26.27], [-3.99, 3.48, 23.99], [-2.42, 3.85, 21.75], [-3.5, 4.99, 19.44], [-2.6, 8.17, 30.84], [-0.98, 8.55, 28.54], [-2.15, -0.43, 26.27], [-2.61, 8.16, 23.99], [-0.97, 8.53, 21.72], [-2.22, -0.46, 19.59], [-8.83, 2.32, 30.84], [-7.21, 2.7, 28.54], [-8.38, 3.87, 26.27], [-8.84, 2.31, 23.99], [-7.24, 2.68, 21.63], [-8.25, 3.85, 19.2], [-1.9, 5.44, 30.84], [-0.29, 5.82, 28.54], [-1.45, 6.99, 26.27], [-1.92, 5.43, 23.99], [-0.31, 5.82, 21.73], [-1.44, 7.04, 19.44]], "relaxed_positions_A": [[-3.37, 2.54, 7.56], [-1.13, 5.07, 8.07], [-3.37, 0.0, 10.02], [-1.13, 2.54, 10.73], [-3.38, -0.01, 13.46], [-1.11, 2.52, 14.08], [-3.35, 2.55, 15.99], [-1.13, 5.06, 16.69], [-3.37, 7.61, 7.56], [-1.13, 0.0, 8.07], [-3.37, 5.07, 10.02], [-1.13, 7.61, 10.73], [-3.38, 5.07, 13.48], [-1.11, 7.6, 14.13], [-3.42, 7.6, 16.03], [-1.15, -0.0, 16.65], [-7.87, -2.53, 7.56], [-5.62, 0.0, 8.07], [-7.87, 5.07, 10.02], [-5.63, -2.53, 10.73], [-7.87, 5.06, 13.47], [-5.64, -2.54, 14.08], [-7.87, -2.56, 16.03], [-5.63, 0.01, 16.67], [-7.87, 2.54, 7.56], [-5.62, 5.07, 8.07], [-7.87, 0.0, 10.02], [-5.63, 2.54, 10.73], [-7.88, -0.01, 13.47], [-5.65, 2.52, 14.12], [-7.88, 2.53, 16.12], [-5.6, 5.05, 16.69], [-6.05, 1.53, 30.95], [-4.44, 1.91, 28.65], [-5.6, 3.08, 26.38], [-6.07, 1.52, 24.1], [-4.43, 1.91, 21.81], [-5.59, 3.0, 19.47], [-8.13, -0.42, 30.95], [-6.51, -0.04, 28.65], [-7.68, 1.13, 26.38], [-8.14, -0.43, 24.1], [-6.58, -0.06, 21.82], [-7.74, 1.09, 19.35], [-5.36, -1.2, 30.95], [-3.74, -0.82, 28.65], [-4.91, 0.35, 26.38], [-5.37, -1.21, 24.1], [-3.76, -0.85, 21.86], [-4.9, 0.29, 19.69], [-1.21, 2.7, 30.95], [-8.59, -1.99, 28.65], [-0.76, 4.25, 26.38], [-1.22, 2.69, 24.1], [-8.59, -2.03, 21.84], [-0.79, 4.17, 19.68], [-7.44, -3.15, 30.95], [-5.82, -2.77, 28.65], [-6.99, -1.6, 26.38], [-7.45, -3.16, 24.1], [-5.81, -2.75, 21.81], [-7.02, -1.63, 19.37], [-4.67, 6.21, 30.95], [-3.05, 6.6, 28.65], [-4.22, -2.38, 26.38], [-4.68, 6.2, 24.1], [-3.08, 6.59, 21.78], [-4.2, 7.72, 19.07], [-3.28, 0.75, 30.95], [-1.67, 1.13, 28.65], [-2.84, 2.3, 26.38], [-3.3, 0.74, 24.1], [-1.7, 1.15, 21.81], [-2.87, 2.26, 19.02], [-0.52, -0.03, 30.95], [-7.9, 5.42, 28.65], [-0.07, 1.52, 26.38], [-0.53, -0.04, 24.1], [-7.94, 5.38, 21.83], [-0.08, 1.49, 19.47], [-6.75, 4.26, 30.95], [-5.13, 4.64, 28.65], [-6.3, 5.81, 26.38], [-6.76, 4.25, 24.1], [-5.14, 4.62, 21.83], [-6.31, 5.84, 19.67], [-3.98, 3.48, 30.95], [-2.36, 3.86, 28.65], [-3.53, 5.03, 26.38], [-3.99, 3.47, 24.1], [-2.4, 3.84, 21.83], [-3.51, 4.99, 19.5], [-2.59, 8.16, 30.95], [-0.98, 8.55, 28.65], [-2.14, -0.43, 26.38], [-2.6, 8.15, 24.1], [-0.97, 8.53, 21.82], [-2.2, -0.45, 19.64], [-8.82, 2.31, 30.95], [-7.21, 2.69, 28.65], [-8.37, 3.86, 26.38], [-8.83, 2.3, 24.1], [-7.23, 2.67, 21.76], [-8.31, 3.86, 19.35], [-1.9, 5.43, 30.95], [-0.28, 5.82, 28.65], [-1.45, 6.98, 26.38], [-1.91, 5.42, 24.1], [-0.3, 5.81, 21.83], [-1.45, 7.02, 19.49]], "largest_force_eV_per_A": 0.03}, "run_times": ["structure search with the learned potential PET-MAD and D3 (110 atoms): 105 s on 16 vCPUs (Intel Xeon).", "r²SCAN+rVV10 relaxation of a slab in our DFT code, 2 runs (78 to 110 atoms): 28 to 111 s each on 16 vCPUs (AMD EPYC).", "r²SCAN+rVV10 single point of a slab in our DFT code, 2 runs (78 to 110 atoms): 70 to 104 s each on 16 vCPUs (AMD EPYC).", "r²SCAN+rVV10 relaxation of a slab in our DFT code (32 atoms): 48 s on 16 vCPUs (Intel Xeon).", "r²SCAN+rVV10 single point of a slab in our DFT code (32 atoms): 84 s on 16 vCPUs (Intel Xeon)."]}